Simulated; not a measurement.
{"formula": "YScGe2O7", "space_group": "C2", "property": "large polarons", "method": {"name": "r²SCAN, by Fröhlich's model and Feynman's solution of it, from the band masses, the Born charges and the vibrations at Γ", "program": "dft", "known_error": "In our tests on six simple semiconductors and halides, the electrons' coupling lay within 20% of the value that follows from measurements in five (listed by Devreese, arXiv:cond-mat/0004497) and was half of it in CuCl (whose measured phonon we took from memory), and holes, edges of d or f bands and compounds of Pb, Bi or Po weren't tested."}, "notes": ["Masses are in electron masses, at the polar phonons' energy from each band edge, and α is the Fröhlich coupling. The model leaves out short-range forces, which can trap a carrier whatever its α.", "Here k is in the reciprocal vectors of the cell that is given.", "The remaining notes are on the crystal's structure and ground state.", "The gap in r²SCAN is typically 20 to 30% too narrow, by our tests."], "structure": {"cell": {"a": 6.824, "b": 8.824, "c": 4.885, "beta": 101.49}, "sites": [["Y", "2a", 0, 0, 0], ["Sc", "2a", 0, 0.6088, 0], ["Ge", "4c", 0.2279, 0.292, 0.4137], ["O", "2b", 0, 0.2335, 0.5], ["O", "4c", 0.1023, 0.7995, 0.2692], ["O", "4c", 0.214, 0.4584, 0.2174], ["O", "4c", 0.2384, 0.6359, 0.7938]], "relaxed_in": "r²SCAN", "starting_structure": "a calculated one from the Alexandria database"}, "values": {"electron_frohlich_coupling": 2.04, "electron_polaron_binding_meV": 141, "electron_polaron_mass_m_e": 0.75, "hole_frohlich_coupling": 5.04, "hole_polaron_binding_meV": 369, "hole_polaron_mass_m_e": null, "mean_longitudinal_polar_phonon_meV": 67}, "ground_state": {"method": "r²SCAN", "program": "dft", "energy_above_hull_meV_per_atom": 7, "magnetic_order": "none"}, "notes_on_the_results": {"notes": ["ε∞ is 3.47 and ε₀ is 11.1, and 1/ε∞ − 1/ε₀, as a mean over directions, is 0.198. The longitudinal polar modes that screen most lie between 39 and 107 meV.", "Electrons, at Γ: the conductivity mass is 0.50, and α uses ⟨√m⟩² = 0.49. Summed over the polar modes, α is 2.04, and with a mean phonon of 68 meV the length √(ħ/2mω) is 10.7 Å. The polaron is bound by 141 meV, and its mass is 0.75.", "Holes, at Γ: the conductivity mass is 2.6, and α uses ⟨√m⟩² = 3.1. Summed over the polar modes, α is 5.04, and with a mean phonon of 68 meV the length √(ħ/2mω) is 4.3 Å. The polaron is bound by 369 meV, and its mass is 17. With the band's anisotropy, the coupling adds to the polaron's mass, to first order, as α = 7.20 would in a round band. By direction and band, the masses run from about 0.75 to 8.2 or more, so one mass stands for them only roughly. The polaron's mass counts as no value, since at so strong a coupling it rises steeply with any error in α, and the carrier may trap itself. Another valley at the zone-boundary point k = (0, 0, 0.5), 0.07 eV further from the gap, is left out.", "Each band within 0.12 eV of an edge is calculated out to 0.4 Å⁻¹ from it, and interpolated smoothly between the calculated directions. The conductivity mass is from the carriers' mean squared speed in those bands, by Boltzmann's weights. Their kT is set to two fifths of the phonons' energy, so that a parabolic band's current would be carried at that energy.", "For the coupling and the range of masses, a band is taken as a parabola in each direction, which understates α and the polaron's mass where it flattens further out. Where it doesn't reach the phonons' energy, the parabola is fitted where it comes nearest to that, and is rough. In the coupling, a split-off band counts by its Boltzmann factor at 300 K, or is left out if it's over 0.04 eV away and flat in some direction. A polaron's mass is the conductivity mass times the factor that Feynman's whole solution gives for the ellipsoid that best fits its band."]}, "run_times": {"this_property": ["r²SCAN DFPT Γ-point phonons, permittivity and Born charges with their ground state (11 atoms, 75 k-points, further k-points of its own for the field's response): 18 s on 16 vCPUs (AMD EPYC).", "r²SCAN single point with band energies, 4 runs (11 atoms, 75 k-points): from 6 s (bands at 5 k-points) to 14 s (bands at 105 k-points) on 4 vCPUs (AMD EPYC), summing to 34 s.", "Together these used 7.1 vCPU-minutes."]}}